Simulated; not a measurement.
{"formula": "LaY2In2", "space_group": "P-1", "property": "electric field gradients and quadrupole couplings", "method": {"name": "r²SCAN", "program": "dft", "known_error": "These runs use the DFT code's usual PAW data, as the ground state did."}, "notes": ["The gradients are for atoms at rest. Vzz is the tensor's principal value of largest size. A coupling is the size of eQVzz/h, for the isotope's tabulated quadrupole moment Q (Stone, IAEA, INDC(NDS)-0833, 2021). A site's number counts its element's sites in the structure's order.", "Spin–orbit coupling is left out, which can move the gradients at and beside In. In our tests it moved some heavy elements' by next to nothing, and Bi's in Bi₂Se₃ by over half.", "The gradients are those of the magnetic state, whose order, uneven filling of the orbitals or slight distortion can give a site a gradient or an asymmetry that the structure's symmetry forbids. Where it makes a site's atoms differ, the largest is given. An NQR line leaves out the hyperfine field of that order, which would split it.", "The remaining notes are on the crystal's structure and ground state.", "r²SCAN can give a metal moments that are too large, or that the real one lacks, and can choose the wrong order."], "caution": "Some of these results are doubtful; see the notes after them.", "values": {"sites": {"La": {"Vzz_1e21_V_per_m2": -5.4, "asymmetry": 0.43, "isotope": "139La", "quadrupole_coupling_size_MHz": 26.9, "highest_NQR_line_MHz": 5.66}, "Y1": {"Vzz_1e21_V_per_m2": 2.82, "asymmetry": 0.61}, "Y2": {"Vzz_1e21_V_per_m2": 3.65, "asymmetry": 0.42}, "In1": {"Vzz_1e21_V_per_m2": 8.99, "asymmetry": 0.6, "Vzz_axis": "at 86° to its shortest bond (to Y)", "isotope": "115In", "quadrupole_coupling_size_MHz": 168, "highest_NQR_line_MHz": 27.2}, "In2": {"Vzz_1e21_V_per_m2": 13.5, "asymmetry": 0.81, "Vzz_axis": "towards a neighbouring In", "isotope": "115In", "quadrupole_coupling_size_MHz": 253, "highest_NQR_line_MHz": 39.8}}}, "structure": {"cell": {"a": 6.522, "b": 6.626, "c": 8.197, "alpha": 76.18, "beta": 72.17, "gamma": 64.55}, "sites": [["La", "2i", 0.0969, 0.3749, 0.2496], ["Y", "2i", 0.2823, 0.9799, 0.9294], ["Y", "2i", 0.471, 0.7684, 0.4769], ["In", "2i", 0.0277, 0.8563, 0.3441], ["In", "2i", 0.4075, 0.4741, 0.855]], "relaxed_in": "r²SCAN", "starting_structure": "a calculated one from the Alexandria database"}, "ground_state": {"method": "r²SCAN", "program": "dft", "energy_above_hull_meV_per_atom": 112, "magnetic_order": "antiferromagnetic"}, "notes_on_the_results": {"notes": ["By Löwdin's projections in the DFT code, In1's p orbital along the axis of Vzz holds 0.71 electrons, and the two across it 0.88 each on average; In2's p orbital along the axis of Vzz holds 0.70 electrons, and the two across it 0.87 each on average. These counts move charge from anions to cations, so they compare only between sites with like neighbours, and to about 0.03 electron. In our tests an imbalance of under 0.2 electron followed the gradient poorly.", "At La, Y1 and Y2, a coarser mesh of k-points may change the gradient by up to a quarter, or by 0.04 × 10²¹ V/m² where it is small.", "Where the asymmetry is near 1, Vzz's sign and axis say little."]}, "run_times": {"this_property": ["r²SCAN single point with electric field gradients (20 atoms, 350 k-points, spin-polarised): 20 min on 16 vCPUs (Intel Xeon).", "r²SCAN single point with electric field gradients on a coarser k-mesh as a check (20 atoms, 168 k-points, spin-polarised): 5.3 min on 16 vCPUs (Intel Xeon).", "r²SCAN single point, 2 runs (20 atoms, 160 k-points, spin-polarised): 3.9 to 5.1 min each on 16 vCPUs (AMD EPYC).", "Together these used 9.1 vCPU-hours."]}}